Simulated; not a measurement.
{"material": "amorphous Ge₇₀Zr₃₀ oxide", "family": "optical oxide films and glasses", "design": {"base": "Ge", "second": "Zr", "second_percent": 30, "third": null, "third_percent": 0, "fourth": null, "fourth_percent": 0}, "nominal_atomic_percent": {"Ge": 23.33, "O": 66.67, "Zr": 10.0}, "method": "One cell of this glass, which learned potentials quenched from the melt and DFT then relaxed. One cell's values scatter about the glass's. Springs kept the hot anions from pairing. So fast a quench leaves more disorder than a real glass has, and the composition may really crystallise or unmix. VASP then calculated the cells in r²SCAN+rVV10 at one k-point, without spin. A learned potential proposes how the ions follow a strain or a field, and directions in which it slides are pinned. That can leave one cell's modulus a fifth too high. The moduli are Voigt's averages, an upper bound. Neighbours are counted within 1.32 times the cation's usual distance to its three nearest anions, and their means are over the cations. The mean bond length averages each kind of bond's median. The formation energy is from the elements' crystals and molecules, with no correction. The electrons' responses are plain r²SCAN's. The spectrum is of independent electrons on a finer mesh, with the empty bands raised by HSE06's shift. Tauc's line is fitted where α is 30,000 to 200,000 per cm, and no gap is given where it ends well below the cells' lowest transitions. The index is at 633 nm, from ε∞ in a finite field, with that spectrum's dispersion.", "check_against_measurements": {"summary": "Against measurements on dense films and bulk glasses of oxides and oxynitrides, this method's mean error, and its root-mean-square error in a change, were: density 1% low and 5% (45 cases); Young's modulus 18% low and 21% (29 cases); index 1% high and 3% (34 cases); dielectric constant κ 3% low and 37% (76 cases); Tauc gap 13% low and 23% (31 cases, and 1 with no value). Over amorphous materials of all sorts, they were 1% high and 2% for 50 bond lengths, and 1% high and 13% for 53 coordination numbers. No formation energy or thermal conductivity was compared.", "properties": {"density": {"bar": "met", "least_change_taken_as_resolved": "12%"}, "Young's modulus": {"bar": "missed, with an error in a change of 21% (23% among films), against a bar of 11% and 64% for predicting no change", "least_change_taken_as_resolved": "26%"}, "refractive index": {"bar": "missed, with an error in a change of 4.1% among films, against a bar of 3.5% and 19% for predicting no change", "least_change_taken_as_resolved": "7%"}, "dielectric constant κ": {"bar": "missed, with an error in a change of 37% (45% among films), against a bar of 15% and 90% for predicting no change", "least_change_taken_as_resolved": "57%"}, "Tauc gap": {"bar": "missed, with an error in a change of 23%, against a bar of 9% and 39% for predicting no change", "least_change_taken_as_resolved": "26%"}, "mean bond length": {"bar": "missed, with an error in a change of 2.7% among films, against a bar of 2% and 22% for predicting no change", "least_change_taken_as_resolved": "4%"}, "mean coordination number": {"bar": "missed, with an error in a change of 13% (15% among films), against a bar of 10% and 69% for predicting no change", "least_change_taken_as_resolved": "17%"}}}, "known_limit": "In the comparison with measurements, five of nine films with much La or Zr had a calculated κ of 1.6 to 1.8 times the measured one, though two of LaLuO₃ had a third too little. So a rise in κ that comes from adding either may not be real.", "atoms_in_the_cell": {"Ge": 23, "O": 66, "Zr": 10}, "density_g_per_cm3": 4.415, "youngs_modulus_gpa": 65.408, "mean_coordination": 4.727, "mean_bond_length_angstrom": 1.902, "formation_energy_ev_per_atom": -2.281, "static_dielectric_constant": 10.372, "refractive_index": 1.839, "tauc_gap_ev": 4.963, "bulk_modulus_gpa": 44.602, "shear_modulus_gpa": 26.047, "electronic_dielectric_constant": 3.295, "hse06_gap_between_levels_at_gamma_ev": 4.646, "failures": [], "structure_from_the_learned_potential": {"cubic_cell_side_angstrom": 11.248, "positions_angstrom": {"Ge": [[4.99, 3.47, 2.41], [2.282, 1.79, 3.19], [7.202, 5.009, 8.43], [0.675, 2.288, 5.653], [2.965, 3.033, 10.216], [0.569, 8.399, 2.453], [7.648, 1.83, 2.262], [4.043, 5.321, 8.269], [0.425, 2.026, 8.725], [7.133, 4.26, 0.488], [7.936, 10.32, 5.876], [5.651, 7.98, 0.252], [10.087, 8.477, 6.7], [1.517, 6.157, 7.028], [1.102, 9.955, 11.005], [8.278, 7.711, 9.574], [5.089, 0.73, 9.82], [0.035, 7.447, 9.605], [5.308, 11.137, 6.988], [1.031, 10.772, 7.2], [3.908, 10.578, 4.322], [1.516, 8.554, 4.971], [9.908, 3.544, 3.298]], "O": [[1.177, 0.445, 10.982], [7.033, 0.208, 6.804], [8.826, 4.787, 4.002], [3.454, 2.744, 2.317], [1.447, 7.316, 8.382], [0.83, 0.512, 5.73], [4.859, 1.132, 8.119], [7.709, 5.412, 1.703], [8.686, 9.15, 1.353], [0.796, 6.242, 10.653], [5.627, 4.748, 7.701], [2.698, 4.877, 7.226], [1.948, 6.915, 5.468], [6.187, 9.544, 0.795], [7.32, 5.983, 5.73], [10.924, 6.977, 1.9], [6.756, 0.8, 10.298], [5.053, 9.394, 7.29], [4.577, 0.43, 5.484], [2.156, 2.32, 8.848], [8.047, 9.407, 9.581], [7.223, 0.235, 1.821], [8.01, 10.647, 4.187], [5.154, 9.654, 3.555], [2.437, 5.585, 2.188], [8.529, 4.398, 7.536], [2.927, 0.169, 3.168], [10.649, 4.042, 1.796], [2.133, 2.628, 4.75], [9.734, 7.233, 5.582], [7.261, 7.241, 11.111], [7.279, 8.709, 5.985], [0.047, 8.909, 4.053], [2.229, 8.12, 3.129], [11.216, 5.449, 6.882], [6.316, 2.571, 3.149], [0.552, 9.087, 6.562], [7.262, 6.832, 8.372], [7.428, 4.55, 10.073], [0.03, 0.337, 8.381], [4.731, 7.575, 10.146], [5.037, 4.932, 3.389], [4.188, 7.027, 7.777], [1.749, 3.422, 0.183], [9.482, 10.099, 6.657], [2.464, 10.296, 7.99], [0.545, 9.754, 1.424], [7.622, 7.605, 3.084], [9.601, 0.467, 0.37], [5.166, 7.032, 4.704], [9.605, 6.992, 10.554], [10.754, 3.432, 4.847], [2.854, 9.587, 5.323], [4.162, 1.89, 10.763], [9.903, 7.647, 8.279], [0.119, 2.826, 7.193], [0.732, 1.769, 2.447], [5.434, 4.001, 0.801], [3.723, 4.598, 9.817], [2.433, 8.93, 10.678], [11.129, 9.158, 10.006], [10.763, 2.635, 10.041], [8.032, 2.806, 0.85], [9.13, 1.987, 3.18], [4.602, 10.328, 9.893], [5.017, 7.219, 1.727]], "Zr": [[7.012, 9.615, 2.801], [6.894, 5.889, 3.813], [11.1, 1.676, 0.562], [3.596, 8.888, 9.001], [7.951, 10.708, 11.137], [3.778, 6.724, 3.116], [0.986, 5.124, 0.983], [8.859, 7.223, 1.346], [5.904, 7.473, 6.539], [9.453, 5.268, 5.994]]}}, "structure_relaxed_by_dft": {"cubic_cell_side_angstrom": 11.103, "positions_angstrom": {"Ge": [[4.904, 3.469, 2.41], [2.225, 1.781, 3.152], [7.192, 4.8, 8.361], [0.739, 2.286, 5.615], [2.802, 2.943, 10.085], [0.535, 8.398, 2.382], [7.541, 1.738, 2.405], [4.056, 5.143, 8.176], [0.245, 2.017, 8.612], [7.136, 4.12, 0.527], [7.852, 10.3, 5.903], [5.566, 7.831, 0.168], [9.691, 8.384, 6.473], [1.568, 6.066, 6.938], [1.109, 9.972, 10.794], [8.228, 7.621, 9.391], [4.98, 0.733, 9.6], [0.083, 7.382, 9.419], [5.179, 11.042, 6.808], [0.905, 10.581, 7.127], [3.737, 10.348, 4.194], [1.36, 8.447, 4.945], [9.847, 3.437, 3.253]], "O": [[1.112, 0.612, 10.822], [6.926, 0.284, 6.861], [8.707, 4.617, 3.985], [3.394, 2.699, 2.231], [1.594, 7.27, 8.273], [0.907, 0.52, 5.676], [4.643, 1.183, 7.911], [7.639, 5.339, 1.706], [8.469, 9.042, 1.342], [0.895, 6.226, 10.492], [5.603, 4.4, 7.752], [2.741, 4.763, 7.067], [1.906, 6.8, 5.345], [5.999, 9.449, 0.684], [7.329, 5.9, 5.737], [10.808, 6.91, 1.865], [6.622, 0.933, 10.14], [5.062, 9.251, 6.942], [4.602, 0.379, 5.207], [1.978, 2.353, 8.662], [7.908, 9.313, 9.421], [7.023, 0.203, 1.843], [7.433, 10.409, 4.238], [4.779, 9.22, 3.36], [2.52, 5.649, 2.136], [8.486, 4.186, 7.43], [2.791, 0.131, 3.036], [10.486, 4.015, 1.725], [2.226, 2.606, 4.734], [9.804, 7.013, 5.414], [7.189, 7.131, 10.917], [7.712, 8.555, 6.387], [11.053, 8.9, 3.962], [2.158, 8.117, 3.08], [0.01, 5.376, 7.063], [6.247, 2.621, 3.218], [0.448, 8.892, 6.52], [7.165, 6.625, 8.305], [7.579, 4.422, 10.004], [10.996, 0.311, 8.298], [4.548, 7.354, 10.015], [4.949, 4.929, 3.384], [4.287, 6.836, 7.627], [1.618, 3.366, 0.215], [9.551, 10.174, 6.243], [2.381, 10.179, 7.921], [0.449, 9.718, 1.317], [7.597, 7.49, 3.128], [9.439, 0.442, 0.375], [5.253, 6.982, 4.697], [9.56, 6.947, 10.411], [10.789, 3.529, 4.75], [2.711, 9.481, 5.316], [3.953, 1.735, 10.61], [9.724, 7.602, 8.122], [10.999, 2.761, 7.051], [0.615, 1.84, 2.52], [5.425, 3.859, 0.775], [3.593, 4.506, 9.734], [2.531, 9.024, 10.577], [11.079, 9.111, 9.743], [10.44, 2.68, 9.908], [8.056, 2.707, 1.008], [9.04, 1.865, 3.317], [4.752, 10.119, 9.475], [5.137, 7.111, 1.728]], "Zr": [[6.749, 9.366, 2.694], [6.872, 5.741, 3.804], [10.83, 1.785, 0.583], [3.511, 8.722, 8.815], [7.77, 10.624, 10.962], [3.813, 6.848, 3.128], [1.025, 5.157, 1.005], [8.758, 7.121, 1.326], [5.978, 7.385, 6.516], [9.467, 5.091, 5.953]]}}, "run_times": ["melt and quench on the learned potential PET-MAD-S 1.6, 6 runs (99 to 102 atoms): 5,476 to 8,681 s each on 4 vCPUs (AMD EPYC).", "r²SCAN+rVV10 relaxation in VASP, 6 runs (99 to 102 atoms): 754 to 2,778 s each on 16 vCPUs (AMD EPYC, Intel Xeon).", "r²SCAN response to a field in VASP, 4 runs (99 to 102 atoms): 1,684 to 2,890 s each on 16 vCPUs (AMD EPYC, Intel Xeon).", "r²SCAN+rVV10 force constants in VASP, 4 runs (99 to 102 atoms): 931 to 1,558 s each on 16 vCPUs (AMD EPYC, Intel Xeon).", "r²SCAN+rVV10 elastic constants in VASP, 6 runs (99 to 102 atoms): 1,522 to 2,620 s each on 16 vCPUs (AMD EPYC, Intel Xeon).", "HSE06 levels in VASP, 4 runs (99 to 102 atoms): 302 to 535 s each on 16 vCPUs (Intel Xeon).", "r²SCAN optical spectrum in VASP, 4 runs (99 to 102 atoms): 758 to 1,314 s each on 16 vCPUs (AMD EPYC, Intel Xeon)."]}